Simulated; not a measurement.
{"formula": "TiN", "space_group": "Fm-3m", "property": "sound speeds, the Debye temperature, and rough estimates of the thermal conductivity", "method": {"name": "Christoffel's equation for sound, starting from the crystal as relaxed in revTPSS", "program": "VASP 6.6.1", "run_in": "revTPSS", "by_quantity": ["Debye temperature, longitudinal speed of sound, transverse speed of sound: revTPSS, from the elastic constants"], "in_general": "The elastic constants, from strained cells in the ground state's own method, give the speeds and the Debye temperature. Cahill's model gives the conductivity of a glass, and Slack's formula a rough one for the crystal, with no scattering calculated and the anharmonicity guessed from Poisson's ratio. In our test on 51 measured crystals, with r²SCAN's elastic constants, Slack's was typically off by a factor of 2.6, either way. The ground state's own program gives the stresses. Our own scripts fit the elastic constants to them, and apply the published formulas."}, "structure": {"cell": {"a": 4.231}, "sites": [["Ti", "4a", 0, 0, 0], ["N", "4b", 0.5, 0.5, 0.5]], "relaxed_in": "revTPSS", "starting_structure": "a measured one from the Crystallography Open Database"}, "values": {"longitudinal_sound_speed_of_a_polycrystal_in_km/s": 10.11, "shear_sound_speed_of_a_polycrystal_in_km/s": 6.03, "Debye_mean_of_the_sound_speeds_in_km/s": 6.64, "highest_sound_speed_in_any_direction_in_km/s": 10.82, "lowest_sound_speed_in_any_direction_in_km/s": 5.52, "acoustic_impedance_of_a_polycrystal_in_MRayl": 54.9, "Debye_temperature_from_the_elastic_constants_in_K": 935, "least_lattice_thermal_conductivity_at_300_K_by_Cahill's_model_in_W/(m_K)": 1.71, "lattice_thermal_conductivity_at_300_K_by_Slack's_formula_in_W/(m_K)": null}, "notes_on_the_results": {"notes": ["Sound, from the elastic constants by VASP's revTPSS: in a polycrystal 10.11 km/s lengthwise and 6.03 in shear, from a bulk modulus of 292 GPa, a shear modulus of 197 GPa and a density of 5.43 g/cm³. Its acoustic impedance is 54.9 MRayl.", "The three waves' speeds in km/s are 10.82, 5.52 and 5.52 along a. Over all directions they range from 5.52 to 10.82.", "Debye temperature: 935 K, from a mean speed of 6.64 km/s, which is over the single crystal's directions and weights the slowest waves most.", "Cahill's model gives 1.71 W/(m K) at 300 K for the conductivity that its lattice would have as a glass, which is roughly the least that it could have.", "In revTPSS it is a metal, whose electrons carry and scatter heat, so Slack's estimate is left out."]}, "run_times": {"this_calculation": ["The learned potential PET-OMat, finite-difference Hessian to precondition DFT's relaxation, 2 runs (2 atoms): 1 s each on 4 vCPUs (Intel Xeon).", "VASP, revTPSS relaxation in a fixed cell for the elastic constants, 2 runs (2 atoms, 27×27×27 k-mesh, 1 step): 2.9 to 3.5 min each on 16 vCPUs.", "Together these used 1.7 vCPU-hours."]}}